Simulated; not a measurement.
{"formula": "AcSc(PO4)2", "space_group": "P-3m1", "property": "band gap", "method": {"name": "HSE06, without phonons or spin–orbit coupling, but for the values that name the coupling", "program": "dft"}, "notes": ["The change that spin–orbit coupling makes to the gap is from HSE06 made self-consistent with it."], "structure": {"cell": {"a": 5.199, "c": 7.126}, "sites": [["Sc", "1a", 0, 0, 0], ["Ac", "1b", 0, 0, 0.5], ["P", "2d", "1/3", "2/3", 0.2633], ["O", "2d", "1/3", "2/3", 0.4781], ["O", "6i", 0.1722, 0.8278, 0.1932]], "relaxed_in": "r²SCAN", "starting_structure": "a calculated one from the Alexandria database"}, "values": {"band_gap_eV": 6.04, "gap_type": "direct", "valence_top_at": "Γ", "conduction_bottom_at": "Γ", "least_direct_gap_eV": 6.04, "band_gap_with_spin_orbit_eV": 6.05, "least_direct_gap_with_spin_orbit_eV": 6.05}, "ground_state": {"method": "r²SCAN", "program": "dft", "energy_above_hull_meV_per_atom": 41, "band_gap_eV": 4.72, "band_gap_with_spin_orbit_eV": 4.72, "magnetic_order": "none"}, "notes_on_the_results": {"on_the_method": {"known_error": "In our tests on 19 crystals other than halides to which it gave over 6 eV, HSE06 missed the measured gap, mostly an edge of absorption, by 0.65 eV on average, and was usually too narrow."}}, "run_times": {"this_property": ["HSE06 single point with band energies (12 atoms, 36 k-points, bands at 3 k-points): 23 s on 16 vCPUs (Intel Xeon).", "HSE06 single point (12 atoms, 36 k-points): 13 s on 16 vCPUs (Intel Xeon).", "HSE06+SOC single point (12 atoms, 36 k-points): 58 s on 32 vCPUs (AMD EPYC).", "Together these used 41 vCPU-minutes."]}}